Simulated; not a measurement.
{"formula": "MgS", "space_group": "Fm-3m", "property": "the elastic constants, and the bulk, shear and Young's moduli", "method": {"name": "small strains, starting from the crystal as relaxed in PBE", "program": "our DFT code", "run_in": "PBE", "as_run": ["Our DFT code strained the relaxed crystal, in PBE."], "in_general": "The cell is strained slightly along each independent direction, its atoms are relaxed, and the elastic constants are read from the stresses, in the ground state's own method and magnetic order. The moduli are Hill's means for a dense polycrystal at 0 K. They say how a perfect crystal gives at first, and nothing of when it yields or breaks. Our DFT code, VASP or ABINIT gives the forces and stresses, and our own scripts fit the constants to them. Outside our DFT code they also relax the atoms, and they correct VASP's stress for its cutoff."}, "notes": ["Our DFT code strained the relaxed crystal, in PBE."], "structure": {"cell": {"a": 5.23}, "sites": [["Mg", "4a", 0, 0, 0], ["S", "4b", 0.5, 0.5, 0.5]], "relaxed_in": "PBE", "starting_structure": "a measured one from the Crystallography Open Database"}, "values": {"bulk_modulus_in_GPa": 74, "shear_modulus_in_GPa": 52, "Young's_modulus_in_GPa": 126}, "notes_on_the_results": {"notes": ["Elastic constants in GPa (atoms relaxed under strains of about 1%): C₁₁ = 139, C₁₂ = 41.6, C₄₄ = 54.0.", "A polycrystal, by Hill's mean: bulk modulus 74.0 GPa, shear modulus 51.7 GPa, Young's modulus 126 GPa, Poisson's ratio 0.22."]}, "run_times": {"this_calculation": ["Our DFT code, PBE relaxation in a fixed cell for the elastic constants, 2 runs (2 atoms, 8×8×8 k-mesh, 1 step): 3 to 4 s each on 4 vCPUs (Intel Xeon)."]}}